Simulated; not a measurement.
{"formula": "YCoSi2", "space_group": "Cmcm", "property": "plasma frequency and Fermi velocity", "method": {"name": "r²SCAN", "program": "The DFT code and BoltzTraP2 26.3.1", "known_error": "In our tests on 28 metals, its plasma frequencies missed the measured ones by 13% in the median and were mostly too high, most of all in the magnets Fe and FeSn, at 1.7 and 2.6 times the measured."}, "notes": ["BoltzTraP2 interpolated the bands from 264 irreducible k-points. The sums over the Fermi surface are at 300 K, without spin–orbit coupling. The plasma frequency is Drude's, unscreened. All electrons are taken to have one mean free path λ, which isn't calculated. Correlations that make electrons heavier are left out."], "values": {"plasma_frequency_eV": 4.66, "rms_fermi_velocity_1e5_m_per_s": 5.53, "resistivity_times_mean_free_path_1e-16_ohm_m2": 12.9, "lowest_plasma_frequency_eV": 2.76, "highest_plasma_frequency_eV": 5.74, "resistivity_times_mean_free_path_along_best_axis_1e-16_ohm_m2": 8.68, "resistivity_times_mean_free_path_along_worst_axis_1e-16_ohm_m2": 33.3}, "structure": {"cell": {"a": 4.024, "b": 16.178, "c": 3.957}, "sites": [["Y", "4c", 0, 0.1085, 0.25], ["Co", "4c", 0, 0.3205, 0.25], ["Si", "4c", 0, 0.4567, 0.25], ["Si", "4c", 0, 0.7501, 0.25]], "relaxed_in": "r²SCAN", "starting_structure": "a calculated one from the Materials Project"}, "ground_state": {"method": "r²SCAN", "program": "dft", "energy_above_hull_meV_per_atom": 0, "magnetic_order": "none"}, "notes_on_the_results": {"notes": ["The plasma frequency is 5.74 eV along c, 4.96 along a and 2.76 along b, with a root mean square of 4.66.", "The resistivity times λ is 8.68 × 10⁻¹⁶ Ω m² along c, 11.4 along a and 33.3 along b, with a harmonic mean of 12.9."]}, "run_times": {"this_property": ["r²SCAN single point with band energies (8 atoms, 360 k-points, bands at 102 k-points): 16 s on 4 vCPUs (AMD EPYC).", "r²SCAN single point with band energies, 2 runs (8 atoms, 360 k-points): 5 s (bands at 264 k-points) and 12 s (bands at 320 k-points) on 16 vCPUs.", "BoltzTraP2, band interpolation and Boltzmann transport, 2 runs (8 atoms, 6 bands): 5 s (102 irreducible k-points) and 5 s (264 irreducible k-points) on 4 vCPUs (AMD EPYC).", "Together these used 6.3 vCPU-minutes."]}}